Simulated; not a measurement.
{"formula": "Sr5AuAs2O", "space_group": "Cmc2_1", "property": "orbital make-up of the electronic states", "method": {"name": "r²SCAN+rVV10, with Löwdin's projections of the states", "program": "our DFT code", "known_error": "In our tests on 61 crystals, our DFT code and VASP agreed within 0.05 eV on a centre and 1 point on a share nine times in ten, but another choice of orbitals often changes a share by 10 to 60% of itself, and typically moves a centre by 0.1 eV, or by 0.3 for an early metal's d and 0.7 for a metal's p."}, "notes": ["Our DFT code projects the states on free atoms' orbitals, made orthogonal by Löwdin's method, and our own script averages over energy, so counts and shares are approximate.", "The values leave out spin–orbit coupling."], "caution": "The crystal's structure or ground state is in some doubt; see the notes after the results.", "values": {"filled_shells": null, "shares_at_the_fermi_level_percent": null}, "structure": {"cell": {"a": 4.761, "b": 17.651, "c": 11.724}, "sites": [["Sr", "4a", 0, 0.0009, 0], ["Sr", "4a", 0, 0.2585, 0.2442], ["Sr", "4a", 0, 0.3584, 0.5522], ["Sr", "4a", 0, 0.3593, 0.9325], ["Sr", "4a", 0, 0.4605, 0.2668], ["Au", "4a", 0, 0.1566, 0.625], ["As", "4a", 0, 0.0856, 0.2435], ["As", "4a", 0, 0.172, 0.879], ["O", "4a", 0, 0.4914, 0.4694]], "relaxed_in": "r²SCAN+rVV10", "starting_structure": "a calculated one from the Alexandria database"}, "ground_state": {"method": "r²SCAN+rVV10", "program": "our DFT code", "energy_above_hull_meV_per_atom": 109, "magnetic_order": "ferromagnetic", "kind_of_order_is_decided_in_this_method": false}, "notes_on_the_results": {"notes": ["A run for this analysis departs from the ground state's: a moment differs by 0.34 μB. So one of the two isn't converged, or they are in different states. For that reason its figures, which follow, don't count as the crystal's values. Filled states per atom, of the shells that this analysis covers, with their centre, and in brackets their mean energies around the 10% and the 90% mark: Au 5d, 9.8 electrons at −4.81 eV (−4.97 to −4.51); As 4s, 1.8 electrons at −10.54 eV (−10.71 to −9.83); As 4p, 4.9 electrons at −2.38 eV (−3.58 to −1.60); O 2p, 5.4 electrons at −4.09 eV (−4.60 to −3.28). Energies are from the Fermi level, and states are counted down to −12 eV, or −17 for As 4s. A shell may have gaps between its marks, and a little weight in a distant band can pull either one far out.", "A run for this analysis departs from the ground state's: a moment differs by 0.34 μB. So one of the two isn't converged, or they are in different states. For that reason its figures, which follow, don't count as the crystal's values. States at the Fermi level, per eV and per atom of each element: Sr 4d 0.331, Au 5d 0.021, As 4s 0.016, As 4p 0.099 and O 2p 0.043. So the states there are 58% Sr 4d, 1% Au 5d, 1% As 4s, 7% As 4p, 2% O 2p and 31% in other orbitals. The d shell of Sr is wide enough to take in part of its neighbours' states, so its share can be too high. All the states, of both spins, per eV and atom: 0.316 at the Fermi level. Below it they average 0.240 over 0.3 eV and 0.148 over 1.5 eV, and above it 0.446 and 0.435. Within 1.5 eV of the Fermi level, and averaged over about 0.1 eV, that density is highest (0.80) at +1.15 eV. Unaveraged, it is under 0.002, as in a gap or a very light band, from about −1.17 to −0.52 eV.", "The remaining notes are on the crystal's structure and ground state.", "The magnetic order is undecided, since no order with opposed spins was tried. DFT often gives a metal weak moments that the real one lacks, so this one's may not be real."]}, "run_times": {"this_property": ["Our DFT code, r²SCAN+rVV10 single point with density of states, 4 runs (18 atoms, 1,176-point k-mesh for the density of states, spin-polarised): from 18 min (192 k-points) to 34 min (720 k-points) on 16 vCPUs (Intel Xeon), summing to 98 min.", "Of these, the runs added for the analysis of the shells (methods run: r²SCAN+rVV10) used 12 vCPU-hours.", "Of these, the runs added for the analysis of the Fermi level (methods run: r²SCAN+rVV10) used 14 vCPU-hours.", "A calculation may also rest on runs that weren't added for it."]}}